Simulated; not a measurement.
{"series": "Responses to fields and strains: Fluorite oxides with 2 Y on cation sites and 1 anion vacancy, in a cell of 32 formula units, as a (111) film at +3% strain", "what_changes": "the host", "about": "These values are gathered from the members' own records, and the series may have further members that aren't given here. A pair of members is compared in the methods that have both. The methods disagree on it if two put it in opposite orders, each by more than any stated margin, and it's otherwise too close to tell if one is within that margin. Signs are counted likewise. A percentage is null where the mean size is within the margin. Agreement between methods doesn't show that they're right.", "quantities": [{"quantity": "the polar phase's static permittivity normal to the film", "methods_and_checks": ["DFT, for one domain at 0 K, from structures that the learned potential PET-MAD proposed. Each functional has its own relaxations. Against measurements, the static permittivity of stress-free cells in r²SCAN+rVV10 had errors of −31 to +145% (8 values) in HfO2 and its alloys and −11 to +27% (6 values) in ZrO2 and its alloys."], "members": [{"member": "Hf0.5Zr0.5O2", "note": "In r²SCAN the polar cell lies 26% of the way from the pure phase to the tetragonal phase, so its piezoelectric constants can be far from an undistorted one's.", "r²SCAN+rVV10": 28.2, "r²SCAN": 30.7, "PBEsol": 30.5, "LDA": 27.9}, {"member": "HfO2", "r²SCAN+rVV10": 24.7, "r²SCAN": 26.5, "PBEsol": 26.6, "LDA": 24.7}, {"member": "ZrO2", "note": "No value in r²SCAN+rVV10. It relaxed to a structure nearer to the tetragonal phase."}], "agreement": {"margin": 0.3, "all methods": {"on_each_member's_sign": {"agree": 2, "disagree": 0}, "on_each_pair's_order": {"agree": 1, "disagree": 0}}, "r²SCAN against r²SCAN+rVV10": {"on_each_member's_sign": {"agree": 2, "disagree": 0}, "on_each_pair's_order": {"agree": 1, "disagree": 0}, "mean_difference": 2.15, "mean_absolute_difference_as_percent_of_the_mean_size": 8.1, "mean_absolute_difference_in_changes_between_members_as_percent_of_their_mean_size": 20.0}, "PBEsol against r²SCAN+rVV10": {"on_each_member's_sign": {"agree": 2, "disagree": 0}, "on_each_pair's_order": {"agree": 1, "disagree": 0}, "mean_difference": 2.1, "mean_absolute_difference_as_percent_of_the_mean_size": 7.9, "mean_absolute_difference_in_changes_between_members_as_percent_of_their_mean_size": 11.4}, "LDA against r²SCAN+rVV10": {"on_each_member's_sign": {"agree": 2, "disagree": 0}, "on_each_pair's_order": {"agree": 1, "disagree": 0}, "mean_difference": -0.15, "mean_absolute_difference_as_percent_of_the_mean_size": 0.6, "mean_absolute_difference_in_changes_between_members_as_percent_of_their_mean_size": 8.6}}}, {"quantity": "the polar phase's e33, in C/m²", "methods_and_checks": ["DFT, for one domain at 0 K, from structures that the learned potential PET-MAD proposed. Each functional has its own relaxations. Signs are for an axis along the polarisation, as counted from the fluorite structure. This quantity wasn't checked against measurements in HfO2 or ZrO2."], "members": [{"member": "Hf0.5Zr0.5O2", "note": "In r²SCAN the polar cell lies 26% of the way from the pure phase to the tetragonal phase, so its piezoelectric constants can be far from an undistorted one's.", "r²SCAN+rVV10": -1.92, "r²SCAN": -2.38, "PBEsol": -2.0, "LDA": -1.63}, {"member": "HfO2", "r²SCAN+rVV10": -2.06, "r²SCAN": -2.96, "PBEsol": -2.08, "LDA": -1.62}, {"member": "ZrO2", "note": "No value in r²SCAN+rVV10. It relaxed to a structure nearer to the tetragonal phase."}], "agreement": {"margin": 0.015, "all methods": {"on_each_member's_sign": {"agree": 2, "disagree": 0}, "on_each_pair's_order": {"agree": 0, "disagree": 0, "too_close_to_tell": 1}}, "r²SCAN against r²SCAN+rVV10": {"on_each_member's_sign": {"agree": 2, "disagree": 0}, "on_each_pair's_order": {"agree": 1, "disagree": 0}, "mean_difference": -0.68, "mean_absolute_difference_as_percent_of_the_mean_size": 34.2, "mean_absolute_difference_in_changes_between_members_as_percent_of_their_mean_size": 314.3}, "PBEsol against r²SCAN+rVV10": {"on_each_member's_sign": {"agree": 2, "disagree": 0}, "on_each_pair's_order": {"agree": 1, "disagree": 0}, "mean_difference": -0.05, "mean_absolute_difference_as_percent_of_the_mean_size": 2.5, "mean_absolute_difference_in_changes_between_members_as_percent_of_their_mean_size": 42.9}, "LDA against r²SCAN+rVV10": {"on_each_member's_sign": {"agree": 2, "disagree": 0}, "on_each_pair's_order": {"agree": 0, "disagree": 0, "too_close_to_tell": 1}, "mean_difference": 0.365, "mean_absolute_difference_as_percent_of_the_mean_size": 18.3, "mean_absolute_difference_in_changes_between_members_as_percent_of_their_mean_size": 107.1}}}, {"quantity": "the polar phase's d33 with its plane clamped, in pm/V", "methods_and_checks": ["DFT, for one domain at 0 K, from structures that the learned potential PET-MAD proposed. Each functional has its own relaxations. Signs are for an axis along the polarisation, as counted from the fluorite structure. This quantity wasn't checked against measurements in HfO2 or ZrO2."], "members": [{"member": "Hf0.5Zr0.5O2", "note": "In r²SCAN the polar cell lies 26% of the way from the pure phase to the tetragonal phase, so its piezoelectric constants can be far from an undistorted one's.", "r²SCAN+rVV10": 1.96, "r²SCAN": 2.66, "PBEsol": 2.72, "LDA": 2.9}, {"member": "HfO2", "r²SCAN+rVV10": 0.95, "r²SCAN": 0.65, "PBEsol": 1.44, "LDA": 1.99}, {"member": "ZrO2", "note": "No value in r²SCAN+rVV10. It relaxed to a structure nearer to the tetragonal phase."}], "agreement": {"margin": 0.05, "all methods": {"on_each_member's_sign": {"agree": 2, "disagree": 0}, "on_each_pair's_order": {"agree": 1, "disagree": 0}}, "r²SCAN against r²SCAN+rVV10": {"on_each_member's_sign": {"agree": 2, "disagree": 0}, "on_each_pair's_order": {"agree": 1, "disagree": 0}, "mean_difference": 0.2, "mean_absolute_difference_as_percent_of_the_mean_size": 34.4, "mean_absolute_difference_in_changes_between_members_as_percent_of_their_mean_size": 99.0}, "PBEsol against r²SCAN+rVV10": {"on_each_member's_sign": {"agree": 2, "disagree": 0}, "on_each_pair's_order": {"agree": 1, "disagree": 0}, "mean_difference": 0.625, "mean_absolute_difference_as_percent_of_the_mean_size": 43.0, "mean_absolute_difference_in_changes_between_members_as_percent_of_their_mean_size": 26.7}, "LDA against r²SCAN+rVV10": {"on_each_member's_sign": {"agree": 2, "disagree": 0}, "on_each_pair's_order": {"agree": 1, "disagree": 0}, "mean_difference": 0.99, "mean_absolute_difference_as_percent_of_the_mean_size": 68.0, "mean_absolute_difference_in_changes_between_members_as_percent_of_their_mean_size": 9.9}}}, {"quantity": "the tetragonal phase's static permittivity normal to the film, with its fourfold axis at about 55° to the film's normal", "methods_and_checks": ["DFT, for one domain at 0 K, from structures that the learned potential PET-MAD proposed. Each functional has its own relaxations. Against measurements, the static permittivity of stress-free cells in r²SCAN+rVV10 had errors of −31 to +145% (8 values) in HfO2 and its alloys and −11 to +27% (6 values) in ZrO2 and its alloys."], "members": [{"member": "Hf0.5Zr0.5O2", "note": "In every method the tetragonal cell has distorted with the cell's own period, and only 23 to 27% of the Hf and Zr that could have eight bonds keep them. That can halve its permittivity.", "r²SCAN+rVV10": 25.1, "LDA": 23.6}, {"member": "HfO2", "note": "In every method the tetragonal cell has distorted with the cell's own period, and only 19 to 23% of the Hf and Zr that could have eight bonds keep them. That can halve its permittivity.", "r²SCAN+rVV10": 22.6, "r²SCAN": 23.6, "PBEsol": 24.0, "LDA": 22.0}, {"member": "ZrO2", "note": "In every method the tetragonal cell has distorted with the cell's own period, and only 11 to 30% of the Hf and Zr that could have eight bonds keep them. That can halve its permittivity.", "r²SCAN+rVV10": 25.9, "r²SCAN": 27.0, "PBEsol": 28.5, "LDA": 24.9}], "agreement": {"margin": 0.2, "all methods": {"on_each_member's_sign": {"agree": 3, "disagree": 0}, "on_each_pair's_order": {"agree": 3, "disagree": 0}}, "LDA against r²SCAN+rVV10": {"on_each_member's_sign": {"agree": 3, "disagree": 0}, "on_each_pair's_order": {"agree": 3, "disagree": 0}, "mean_difference": -1.03, "mean_absolute_difference_as_percent_of_the_mean_size": 4.2, "mean_absolute_difference_in_changes_between_members_as_percent_of_their_mean_size": 27.3}, "r²SCAN against r²SCAN+rVV10": {"on_each_member's_sign": {"agree": 2, "disagree": 0}, "on_each_pair's_order": {"agree": 1, "disagree": 0}, "mean_difference": 1.05, "mean_absolute_difference_as_percent_of_the_mean_size": 4.3, "mean_absolute_difference_in_changes_between_members_as_percent_of_their_mean_size": 3.0}, "PBEsol against r²SCAN+rVV10": {"on_each_member's_sign": {"agree": 2, "disagree": 0}, "on_each_pair's_order": {"agree": 1, "disagree": 0}, "mean_difference": 2.0, "mean_absolute_difference_as_percent_of_the_mean_size": 8.2, "mean_absolute_difference_in_changes_between_members_as_percent_of_their_mean_size": 36.4}}}, {"quantity": "the monoclinic phase's static permittivity normal to the film, with its long axis (when stress-free) at about 55° to the film's normal, its twofold axis at about 55° to the film's normal and the normal within its obtuse angle", "methods_and_checks": ["DFT, for one domain at 0 K, from structures that the learned potential PET-MAD proposed. Each functional has its own relaxations. Against measurements, the static permittivity of stress-free cells in r²SCAN+rVV10 had errors of −31 to +145% (8 values) in HfO2 and its alloys and −11 to +27% (6 values) in ZrO2 and its alloys."], "members": [{"member": "Hf0.5Zr0.5O2", "r²SCAN+rVV10": 19.4, "r²SCAN": 19.8, "PBEsol": 20.3, "LDA": 19.2}, {"member": "HfO2", "r²SCAN+rVV10": 18.4, "r²SCAN": 18.7, "PBEsol": 19.3, "LDA": 18.4}, {"member": "ZrO2", "r²SCAN+rVV10": 20.9, "r²SCAN": 21.3, "PBEsol": 21.7, "LDA": 20.4}], "agreement": {"margin": 0.2, "all methods": {"on_each_member's_sign": {"agree": 3, "disagree": 0}, "on_each_pair's_order": {"agree": 3, "disagree": 0}}, "r²SCAN against r²SCAN+rVV10": {"on_each_member's_sign": {"agree": 3, "disagree": 0}, "on_each_pair's_order": {"agree": 3, "disagree": 0}, "mean_difference": 0.367, "mean_absolute_difference_as_percent_of_the_mean_size": 1.9, "mean_absolute_difference_in_changes_between_members_as_percent_of_their_mean_size": 4.0}, "PBEsol against r²SCAN+rVV10": {"on_each_member's_sign": {"agree": 3, "disagree": 0}, "on_each_pair's_order": {"agree": 3, "disagree": 0}, "mean_difference": 0.867, "mean_absolute_difference_as_percent_of_the_mean_size": 4.4, "mean_absolute_difference_in_changes_between_members_as_percent_of_their_mean_size": 4.0}, "LDA against r²SCAN+rVV10": {"on_each_member's_sign": {"agree": 3, "disagree": 0}, "on_each_pair's_order": {"agree": 3, "disagree": 0}, "mean_difference": -0.233, "mean_absolute_difference_as_percent_of_the_mean_size": 1.2, "mean_absolute_difference_in_changes_between_members_as_percent_of_their_mean_size": 20.0}}}]}